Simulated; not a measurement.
{"formula": "Pt2VS6", "space_group": "P-1", "property": "magnetic ground state among collinear orders", "method": {"name": "r²SCAN+rVV10", "program": "dft", "known_error": "On insulators without a U in our tests, it told rightly whether a magnet has a net moment or is an antiferromagnet in 124 of 135, missed measured ordered moments by 0.4 μB on average, and gave an order to 9 of 22 that really have none. Its competing phases and elements may have used any of our builds. Put on one zero, their energies agreed within 0.13 meV per atom in nine of ten, but about one magnetic run in fifty ended in another state."}, "notes": ["The moments are spins alone, and a site's is that within a sphere whose radius is about 0.4 of its atom's shortest bond.", "A label such as S5 counts that element's sites, in the structure's order.", "The values with spin–orbit coupling rest on a further run, with no atom moved and the spins started along c. All the others leave it out."], "caution": "Some of these results are doubtful; see the notes after them.", "structure": {"cell": {"a": 6.012, "b": 6.947, "c": 9.004, "alpha": 99.2, "beta": 95.52, "gamma": 107.79}, "sites": [["Pt", "2i", 0.0014, 0.4131, 0.1765], ["Pt", "2i", 0.0034, 0.0903, 0.8325], ["V", "2i", 0.0227, 0.2635, 0.4747], ["S", "2i", 0.2181, 0.698, 0.0751], ["S", "2i", 0.2261, 0.0307, 0.4123], ["S", "2i", 0.2271, 0.2035, 0.0816], ["S", "2i", 0.2275, 0.3757, 0.7375], ["S", "2i", 0.2429, 0.889, 0.7509], ["S", "2i", 0.2497, 0.5586, 0.4216]], "relaxed_in": "r²SCAN+rVV10", "starting_structure": "a calculated one from the Alexandria database"}, "values": {"magnetic_order": "ferromagnetic", "kind_of_order_is_decided_in_this_method": false, "net_moment_μB_per_formula_unit": 1.0, "magnetisation_T": 0.067, "site_moments_μB": {"V": 1.03, "S5": -0.04, "S2": -0.07, "S6": -0.08}, "with_spin_orbit": {"sizes_of_spin_moments_μB": {"V": 1.03}, "net_spin_moment_μB_per_formula_unit": 1.0}, "without_it_on_the_same_k_points": {"sizes_of_spin_moments_μB": {"V": 1.03}, "net_spin_moment_μB_per_formula_unit": 1.0}, "list_of_orders_from_another_structure_or_filling": [{"order": "spins opposed in all of the V–V pairs at 3.46 Å, half at 5.99 Å and half at 9.11 Å", "energy_meV_per_magnetic_atom": -3.1}, {"order": "spins opposed in half of the V–V pairs at 3.46 Å, 1/4 at 5.99 Å and 1/4 at 9.11 Å", "energy_meV_per_magnetic_atom": -0.4}, {"order": "parallel spins", "energy_meV_per_magnetic_atom": 0}, {"order": "spins opposed in half of the V–V pairs at 3.46 Å, 3/4 at 5.99 Å and 1/4 at 9.11 Å", "energy_meV_per_magnetic_atom": 0.4}]}, "ground_state": {"method": "r²SCAN+rVV10", "program": "dft", "energy_above_hull_meV_per_atom": 61}, "notes_on_the_results": {"notes": ["By their coarse meshes of k-points, the list's energies can be several meV off.", "The runs in the list of orders had another structure, spin state or filling of the orbitals than the ground state, so their energies don't measure the coupling of its spins.", "The crystal's relaxation began in space group C2/m with 9 atoms in the primitive cell, and didn't keep that symmetry.", "The magnetic order is undecided, since the lowest states are too close to rank with confidence. One of them has opposed spins and no net moment, and the values are for another.", "This is the lowest state found from 12 collinear starts. The list's distances and energies, per V, are from rougher runs with fewer k-points, on the structure to which parallel spins first relaxed. With the two compared states relaxed and with the full k-points, the best other state (spins opposed in half of the pairs at 3.46 Å, 1/4 at 5.99 Å and 1/4 at 9.11 Å) lies 3.3 meV per V higher. The list leaves out further states, from +0.5 up.", "Parallel spins gain 177 meV per V by a distortion that changes the crystal's symmetry, to which an opposed order led, and the comparison allows for that.", "Calculated moments can open a gap as narrow as this crystal's in one that is really a metal, as r²SCAN's do in TaSe₂, though a real gap may also be wider."]}}